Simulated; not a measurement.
{"formula": "CeSbOSe2", "space_group": "P2_1/m", "property": "magnetic ground state among collinear orders", "method": {"name": "r²SCAN", "program": "dft", "known_error": "On compounds of Ce, Yb and the actinides in our tests, it told rightly whether a magnet has a net moment or is an antiferromagnet in 29 of 41, and gave moments to 30 of 43 that have no magnetic order. Its competing phases and elements may have used any of our builds. Put on one zero, their energies agreed within 0.13 meV per atom in nine of ten, but about one magnetic run in fifty ended in another state."}, "notes": ["The moments are spins alone, and a site's is that within a sphere whose radius is about 0.4 of its atom's shortest bond.", "The values with spin–orbit coupling rest on a further run, with no atom moved and the spins started along c. All the others leave it out. A small change in Ce's spin doesn't show that the coupling matters little.", "The polarisation is averaged over about 0.1 eV.", "r²SCAN leaves the 4f electron of trivalent Ce at the Fermi level, which can make an insulator a metal. A partly filled 4f shell has several states in r²SCAN, and a calculation can end in one that is up to 0.1 eV per atom above the lowest.", "r²SCAN can give a metal moments that are too large, or that the real one lacks, and can choose the wrong order.", "The moment on Ce is the spin alone, without the orbital moment, which opposes the spin and is usually larger."], "caution": "Some of these results are doubtful; see the notes after them.", "structure": {"cell": {"a": 4.083, "b": 4.086, "c": 14.323, "beta": 90.6}, "sites": [["Ce", "2e", 0.2488, 0.25, 0.4157], ["Sb", "2e", 0.2782, 0.25, 0.8667], ["O", "2e", 0.7501, 0.25, 0.4993], ["Se", "2e", 0.2551, 0.25, 0.6867], ["Se", "2e", 0.2938, 0.25, 0.1144]], "relaxed_in": "r²SCAN", "starting_structure": "a calculated one, made by putting other elements into a structure from the Materials Project or the Crystallography Open Database and relaxing it with the learned potential PET-OMat"}, "values": {"magnetic_order": "ferromagnetic", "kind_of_order_is_decided_in_this_method": false, "net_moment_μB_per_formula_unit": 0.88, "magnetisation_T": 0.086, "site_moments_μB": {"Ce": 0.82}, "spin_polarisation_at_fermi_level_percent": 83, "with_spin_orbit": {"sizes_of_spin_moments_μB": {"Ce": 0.81}, "net_spin_moment_μB_per_formula_unit": 0.86}, "without_it_on_the_same_k_points": {"sizes_of_spin_moments_μB": {"Ce": 0.83}, "net_spin_moment_μB_per_formula_unit": 0.88}, "list_of_orders_from_another_structure_or_filling": [{"order": "spins opposed in half of the Ce–Ce pairs at 3.76 Å, half at 4.05 Å and half at 11.96 Å", "energy_meV_per_magnetic_atom": -83}, {"order": "spins opposed in 1/4 of the Ce–Ce pairs at 3.76 Å, half at 4.05 Å and 1/4 at 11.96 Å", "energy_meV_per_magnetic_atom": -50}, {"order": "spins opposed in half of the Ce–Ce pairs at 3.76 Å, all at 4.05 Å and half at 11.96 Å", "energy_meV_per_magnetic_atom": -31}, {"order": "spins opposed in none of the Ce–Ce pairs at 3.76 Å, none at 4.05 Å and all at 11.96 Å", "energy_meV_per_magnetic_atom": -1.4}, {"order": "parallel spins", "energy_meV_per_magnetic_atom": 0}, {"order": "spins opposed in all of the Ce–Ce pairs at 3.76 Å, none at 4.05 Å and all at 11.96 Å", "energy_meV_per_magnetic_atom": 8.0}]}, "ground_state": {"method": "r²SCAN", "program": "dft", "energy_above_hull_meV_per_atom": 0}, "notes_on_the_results": {"notes": ["By their coarse meshes of k-points, the list's energies can be several meV off.", "The crystal's relaxation began in space group P4/nmm with 10 atoms in the primitive cell, and didn't keep that symmetry.", "The magnetic order is undecided, since the lowest states are too close to rank with confidence. One of them has opposed spins and no net moment, and the values are for another.", "This is the lowest state found from 12 collinear starts. The list's distances and energies, per Ce, are from rougher runs with fewer k-points, on the structure to which parallel spins first relaxed. With the two compared states relaxed and with the full k-points, the best other state lies 1.7 meV per Ce higher. The list leaves out further states, from +9.5 up.", "Parallel spins gain 115 meV per Ce on leaving the crystal's symmetry, under which the electrons share a degenerate level's orbitals equally. That comes from filling some of those orbitals rather than others, together with the distortion, and mostly from the filling if the atoms hardly move.", "Spin–orbit coupling, which the search of orders leaves out, splits an f shell's levels by itself, so the real crystal may gain nothing by distorting.", "The list is from before parallel spins gained 115 meV per Ce, so its differences hold much of that gain, and aren't couplings of the spins."]}}